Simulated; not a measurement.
{"formula": "Cr2Zn2Al7", "space_group": "C2/m", "property": "plasma frequency and Fermi velocity", "method": {"name": "r²SCAN", "program": "The DFT code and BoltzTraP2 26.3.1", "known_error": "In our tests on 28 metals, its plasma frequencies missed the measured ones by 13% in the median and were mostly too high, most of all in the magnets Fe and FeSn, at 1.7 and 2.6 times the measured."}, "notes": ["BoltzTraP2 interpolated the bands from 3654 irreducible k-points. The sums over the Fermi surface are at 300 K, without spin–orbit coupling. The plasma frequency is Drude's, unscreened. All electrons are taken to have one mean free path λ, which isn't calculated. Correlations that make electrons heavier are left out.", "These are the figures of the magnetic order that is given, and can change much with that order.", "The remaining notes are on the crystal's structure and ground state.", "r²SCAN puts the magnetic metals Cr, Fe and Co too low in energy beside many of their compounds, so one that has been made can seem unstable, most of all where that element is among its competing phases.", "r²SCAN can give a metal moments that are too large, or that the real one lacks, and can choose the wrong order."], "values": {"plasma_frequency_eV": 2.38, "rms_fermi_velocity_1e5_m_per_s": 2.93, "resistivity_times_mean_free_path_1e-16_ohm_m2": 28.2, "lowest_plasma_frequency_eV": 2.16, "highest_plasma_frequency_eV": 2.6, "resistivity_times_mean_free_path_along_best_axis_1e-16_ohm_m2": 24.5, "resistivity_times_mean_free_path_along_worst_axis_1e-16_ohm_m2": 32.9}, "structure": {"cell": {"a": 6.572, "b": 8.056, "c": 6.532, "beta": 107.51}, "sites": [["Cr", "4i", 0.3924, 0, 0.6732], ["Zn", "4g", 0, 0.284, 0], ["Al", "2c", 0, 0, 0.5], ["Al", "4i", 0.1947, 0, 0.9608], ["Al", "8j", 0.2011, 0.3037, 0.6685]], "relaxed_in": "r²SCAN", "starting_structure": "a calculated one from the Alexandria database"}, "ground_state": {"method": "r²SCAN", "program": "dft", "energy_above_hull_meV_per_atom": 66, "magnetic_order": "antiferromagnetic"}, "notes_on_the_results": {"notes": ["The plasma frequency is 2.60 eV along a, 2.35 along b and 2.16 normal to the ab plane, with a root mean square of 2.38. On their own k-mesh, these sums have 0.38 states per eV and atom at the Fermi level.", "The resistivity times λ is 24.5 × 10⁻¹⁶ Ω m² at 8° from a, 28.5 along b and 32.9 at 8° from the normal to the ab plane, with a harmonic mean of 28.2."]}, "run_times": {"this_property": ["r²SCAN single point with band energies, 15 runs (22 atoms, 264 k-points, spin-polarised): from 35 s (bands at 72 k-points) to 94 s (bands at 320 k-points) on 16 vCPUs, summing to 16 min.", "BoltzTraP2, band interpolation and Boltzmann transport, 4 runs (22 atoms, 12 bands): from 5 s (72 irreducible k-points) to 10 s (1,305 irreducible k-points) on 4 vCPUs (AMD EPYC), summing to 25 s.", "BoltzTraP2, band interpolation and Boltzmann transport (22 atoms, 12 bands, 3,654 irreducible k-points): 32 s on 32 vCPUs (Intel Xeon).", "Together these used 4.7 vCPU-hours."]}}